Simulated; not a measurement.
{"material": "amorphous SiO₂/largely crystalline HfO₂ with an oxide layer of 75% Li and 25% W", "family": "dipole layers between amorphous silica and largely crystalline hafnia", "design": {"dopant": "Li", "codopant": "W", "share": 25}, "added_cations_1e14_per_cm2": {"Li": 5.44, "W": 1.81}, "method": "Learned potentials made this structure. NEP89 quenched the two films, and PET-MAD relaxed them, and then, with every mass set to 25 u, melted the middle of the stack at 5000 K, held it at 3200 K for 4.5 ps, cooled it to 1400 K in 9 ps and then to 100 K, and relaxed it. r²SCAN at 500 eV (PAW, Γ point, dipole correction) then relaxed it for up to 12 steps, towards 0.12 eV/Å. Atoms tagged 0 stayed where the potentials put them, and those tagged 2 moved as one body. The undoped stacks' and crystalline oxides' values were calculated beforehand in the DFT code, with the same PAW files. A threshold shift is the vacuum step of a blank, which is the same stack with a layer of HfO₂, less this stack's.", "check_against_measurements": "This method missed its check: for six elements, differences between mean shifts were 0.32 V off, where 0.25 was allowed and predicting no change gives 0.44. That supports a large change's direction, and not its size. The other quantities are unchecked. No measured shift was compared for Li. No measured shift was compared for W.", "limits": "There is no silicon channel, gate metal or fixed charge, and the layer was put at the interface by hand. The potentials have no explicit long-range electrostatics. PET-MAD's energies favour large dipoles more than r²SCAN's do, so it probably exaggerates differences between layers. The slab's free faces can set its gap. The melt's height is fixed by an assumed volume for each oxide, which the added thickness mostly repeats.", "note": "This is one small glass. Its step scatters from glass to glass by 0.6 to 1.2 V, depending on the layer, so only the mean of many is a prediction. A state's shares are as the DFT code divides it among the atoms, and another division would give other shares.", "zero_of_the_shifts": "The blank only adds HfO₂ to HfO₂, which should shift nothing, yet its vacuum step lies 0.26 ± 0.05 V from that of the stack with no layer, for an unknown cause. So the zero of these shifts is unsure by about that much, and those from the blank were mostly more negative than the measured ones.", "threshold_shift_of_all_cells_V": {"mean": -0.741, "standard_error": 0.079, "cells": 127, "mean_from_the_stack_with_no_layer": -0.474}, "r2SCAN": {"vacuum_step_hafnia_less_silica_eV": -0.562, "slab_gap_eV": 3.086, "highest_filled_state_shares": {"O": 0.95, "Si": 0.0, "Hf": 0.05, "Li": 0.0, "W": 0.0}, "lowest_empty_state_shares": {"O": 0.37, "Si": 0.02, "Hf": 0.0, "Li": 0.02, "W": 0.59}, "threshold_shift_V": -0.705, "largest_force_left_eV_per_angstrom": 0.081, "dopants": {"Li": {"effective_coordination_number": 3.16, "oxygen_bond_angstrom": 1.927, "share_of_its_oxygens_on_Si": 0.6, "share_of_its_oxygens_on_Hf": 0.33}, "W": {"effective_coordination_number": 3.97, "oxygen_bond_angstrom": 1.796, "share_of_its_oxygens_on_Si": 0.25, "share_of_its_oxygens_on_Hf": 0.25}}, "Si_O_Si_bridges": 42, "oxygens_on_one_Si": 12, "O_O_bonds": 0}, "structure_from_the_learned_potentials": {"cell_angstrom": [10.5, 10.5, 28.0], "elements": "O O Si O O O O O O Si Si O Si Si Si O O O Si O O O Si O O O Si Si O O Si O O O Si O Si O O Si O O O O O Si O Si O Si Si O O Si Si Si O O O O O Si O O O O Si Si O O O O Hf O O Hf Hf O O Hf O O O Hf O O O O O O O O O Hf O O O Hf Hf O O Hf O Hf O O Hf O Hf O Hf O O O Hf O Hf Hf O O O O O Hf Hf O Hf Hf Hf Hf O O O O O O Hf O O O O Hf O O O O O O Li W Li Li O O W Li O O Li Li O", "tags": "01111011100000101111101111100001011011100010001001100011011011101101010121122121111122211211222211222111122221212111122222112112111111221122222211111111111111111", "positions_angstrom": [[4.499, 5.243, 8.031], [1.704, 2.534, 9.945], [5.705, 4.854, 14.247], [0.155, 8.458, 12.891], [2.509, 0.534, 11.744], [5.368, 9.921, 7.861], [5.712, 6.249, 15.103], [10.246, 9.937, 10.236], [7.037, 6.444, 10.631], [0.792, 3.009, 8.682], [7.914, 2.068, 6.408], [8.447, 5.785, 8.541], [2.76, 0.124, 5.667], [0.438, 2.083, 5.897], [8.192, 6.956, 9.624], [2.792, 8.955, 5.254], [8.492, 2.727, 14.357], [9.378, 7.542, 10.618], [3.463, 7.076, 12.116], [5.483, 7.447, 18.661], [2.759, 8.458, 11.648], [0.823, 3.657, 5.512], [3.723, 1.18, 15.754], [6.063, 1.084, 9.85], [7.72, 9.864, 11.149], [9.631, 2.056, 11.788], [1.879, 3.805, 10.998], [3.788, 9.513, 8.055], [1.086, 4.467, 7.963], [6.609, 2.054, 5.402], [2.963, 7.455, 6.085], [5.564, 4.376, 10.374], [4.731, 3.863, 5.777], [4.223, 4.596, 13.672], [4.354, 5.266, 9.726], [4.02, 1.155, 5.249], [2.636, 4.656, 13.571], [7.969, 8.466, 8.984], [4.591, 2.062, 16.814], [8.201, 5.135, 7.084], [9.337, 1.757, 5.654], [6.716, 5.608, 6.515], [0.352, 4.375, 11.179], [8.079, 3.522, 7.112], [2.84, 0.066, 7.286], [6.01, 0.874, 8.277], [2.905, 4.662, 10.108], [5.057, 2.26, 5.935], [9.622, 5.495, 6.314], [9.553, 3.406, 10.859], [6.423, 0.343, 11.223], [3.342, 8.028, 7.562], [1.396, 0.926, 5.207], [5.08, 5.308, 6.502], [3.457, 9.906, 11.216], [4.775, 7.563, 15.02], [7.493, 1.018, 7.598], [2.343, 3.395, 12.498], [4.259, 0.841, 14.331], [1.676, 6.366, 6.101], [2.32, 1.98, 15.675], [6.796, 4.973, 11.282], [9.78, 3.009, 9.311], [4.261, 6.503, 5.704], [3.517, 9.73, 9.616], [4.295, 6.589, 10.768], [0.707, 5.04, 6.451], [8.897, 9.15, 10.216], [0.707, 1.94, 7.479], [5.068, 10.075, 11.756], [5.08, 1.998, 7.548], [4.228, 7.534, 13.484], [9.155, 4.686, 21.254], [5.556, 10.192, 19.025], [6.905, 1.568, 12.21], [3.903, 2.099, 22.36], [7.403, 2.1, 22.362], [3.877, 7.677, 16.422], [5.652, 6.048, 22.734], [2.086, 8.966, 17.31], [2.166, 10.207, 19.049], [7.514, 5.015, 17.218], [7.437, 7.811, 17.156], [9.176, 8.91, 17.556], [0.399, 8.822, 20.978], [9.156, 3.243, 22.784], [3.903, 8.821, 20.975], [9.153, 7.455, 18.965], [5.687, 2.274, 18.962], [3.907, 6.1, 20.776], [7.539, 2.493, 17.183], [0.407, 7.812, 17.227], [7.397, 8.82, 20.976], [9.148, 9.934, 21.261], [7.401, 6.101, 20.776], [9.148, 0.8, 22.734], [2.111, 4.977, 19.094], [0.468, 6.343, 18.669], [5.651, 9.938, 21.264], [7.407, 3.571, 20.968], [2.152, 3.241, 22.777], [0.467, 1.173, 18.625], [6.07, 3.71, 15.26], [5.84, 3.68, 17.277], [9.18, 4.976, 19.178], [0.403, 6.102, 20.774], [5.656, 4.688, 21.253], [5.652, 0.803, 22.74], [0.4, 7.345, 22.364], [9.181, 10.222, 19.12], [3.901, 7.346, 22.364], [7.416, 10.236, 17.171], [9.147, 8.489, 22.788], [5.679, 4.963, 19.075], [9.132, 3.723, 17.6], [9.338, 8.722, 15.351], [7.369, 6.375, 18.658], [0.401, 2.098, 22.358], [2.151, 6.046, 22.73], [3.905, 3.57, 20.966], [2.151, 0.799, 22.731], [0.399, 0.851, 20.775], [2.373, 7.479, 18.661], [7.437, 1.135, 18.669], [7.398, 7.345, 22.365], [0.321, 5.005, 17.166], [1.962, 3.753, 16.88], [2.151, 9.933, 21.259], [5.755, 8.97, 17.364], [3.88, 6.089, 18.618], [2.349, 5.979, 12.606], [9.21, 2.246, 19.031], [2.272, 2.268, 18.477], [1.887, 4.545, 14.954], [3.909, 0.851, 20.777], [2.151, 8.488, 22.787], [3.982, 1.167, 18.684], [10.301, 0.612, 13.94], [7.398, 0.851, 20.778], [0.403, 3.571, 20.964], [5.648, 8.492, 22.793], [2.155, 4.685, 21.253], [9.152, 6.048, 22.732], [5.654, 3.245, 22.779], [7.733, 0.04, 14.081], [3.863, 4.659, 17.164], [8.147, 4.119, 11.06], [6.571, 5.029, 12.87], [3.076, 1.612, 13.097], [8.488, 1.424, 13.274], [5.596, 10.264, 13.883], [7.531, 9.112, 15.19], [0.181, 2.528, 17.002], [0.389, 10.339, 17.087], [0.176, 9.348, 14.356], [0.69, 8.355, 11.088], [1.765, 9.121, 15.124], [3.71, 10.367, 16.899], [0.55, 1.462, 15.565], [0.798, 0.801, 10.914], [5.7, 8.887, 15.228]]}, "structure_after_r2SCAN": {"cell_angstrom": [10.5, 10.5, 28.0], "elements": "O O Si O O O O O O Si Si O Si Si Si O O O Si O O O Si O O O Si Si O O Si O O O Si O Si O O Si O O O O O Si O Si O Si Si O O Si Si Si O O O O O Si O O O O Si Si O O O O Hf O O Hf Hf O O Hf O O O Hf O O O O O O O O O Hf O O O Hf Hf O O Hf O Hf O O Hf O Hf O Hf O O O Hf O Hf Hf O O O O O Hf Hf O Hf Hf Hf Hf O O O O O O Hf O O O O Hf O O O O O O Li W Li Li O O W Li O O Li Li O", "tags": "01111011100000101111101111100001011011100010001001100011011011101101010121122121111122211211222211222111122221212111122222112112111111221122222211111111111111111", "positions_angstrom": [[4.499, 5.243, 8.031], [1.734, 2.498, 9.91], [5.864, 4.778, 14.168], [0.367, 8.4, 12.711], [2.65, 0.515, 11.759], [5.368, 9.921, 7.861], [5.834, 6.144, 15.056], [10.388, 9.942, 10.057], [7.128, 6.508, 10.624], [0.792, 3.009, 8.682], [7.914, 2.068, 6.408], [8.447, 5.785, 8.541], [2.76, 0.124, 5.667], [0.438, 2.083, 5.897], [8.253, 6.998, 9.579], [2.792, 8.955, 5.254], [8.633, 2.466, 14.413], [9.482, 7.574, 10.514], [3.592, 7.044, 12.057], [5.79, 7.35, 18.431], [2.89, 8.433, 11.639], [0.823, 3.657, 5.512], [4.032, 1.098, 15.625], [6.105, 1.111, 9.846], [7.872, 9.903, 11.022], [9.701, 2.021, 11.763], [1.958, 3.743, 10.984], [3.788, 9.513, 8.055], [1.086, 4.467, 7.963], [6.609, 2.054, 5.402], [2.963, 7.455, 6.085], [5.686, 4.402, 10.325], [4.731, 3.863, 5.777], [4.411, 4.462, 13.543], [4.422, 5.234, 9.705], [4.02, 1.155, 5.249], [2.824, 4.595, 13.506], [8.055, 8.485, 8.888], [4.937, 1.941, 16.683], [8.201, 5.135, 7.084], [9.337, 1.757, 5.654], [6.716, 5.608, 6.515], [0.441, 4.332, 11.173], [8.079, 3.522, 7.112], [2.84, 0.066, 7.286], [6.01, 0.874, 8.277], [3.008, 4.577, 10.109], [5.057, 2.26, 5.935], [9.622, 5.495, 6.314], [9.622, 3.385, 10.87], [6.536, 0.326, 11.18], [3.342, 8.028, 7.562], [1.396, 0.926, 5.207], [5.08, 5.308, 6.502], [3.583, 9.878, 11.217], [4.942, 7.482, 14.916], [7.493, 1.018, 7.598], [2.439, 3.335, 12.472], [4.547, 0.741, 14.196], [1.676, 6.366, 6.101], [2.648, 1.933, 15.516], [6.906, 5.014, 11.234], [9.795, 3.006, 9.31], [4.261, 6.503, 5.704], [3.515, 9.731, 9.608], [4.361, 6.582, 10.671], [0.707, 5.04, 6.451], [9.023, 9.177, 10.084], [0.707, 1.94, 7.479], [5.213, 9.981, 11.664], [5.08, 1.998, 7.548], [4.454, 7.452, 13.366], [9.47, 4.586, 21.103], [5.865, 10.093, 18.875], [7.026, 1.461, 12.253], [4.219, 1.999, 22.208], [7.719, 2.0, 22.21], [4.005, 7.61, 16.257], [5.968, 5.948, 22.583], [2.395, 8.849, 17.154], [2.462, 10.094, 18.897], [7.82, 4.931, 17.049], [7.77, 7.712, 16.96], [9.487, 8.828, 17.392], [0.715, 8.723, 20.827], [9.471, 3.144, 22.632], [4.218, 8.722, 20.824], [9.45, 7.378, 18.805], [5.983, 2.19, 18.85], [4.223, 6.0, 20.624], [7.828, 2.409, 17.069], [0.715, 7.721, 17.087], [7.713, 8.721, 20.825], [9.463, 9.835, 21.11], [7.717, 6.002, 20.624], [9.464, 0.7, 22.582], [2.412, 4.862, 18.928], [0.765, 6.263, 18.528], [5.966, 9.838, 21.113], [7.723, 3.472, 20.816], [2.468, 3.141, 22.626], [0.77, 1.059, 18.479], [6.31, 3.624, 15.126], [6.135, 3.589, 17.154], [9.464, 4.893, 19.029], [0.719, 6.002, 20.623], [5.971, 4.588, 21.101], [5.967, 0.703, 22.589], [0.715, 7.245, 22.213], [9.526, 10.135, 18.969], [4.217, 7.246, 22.213], [7.746, 10.163, 17.068], [9.463, 8.39, 22.637], [6.0, 4.882, 18.929], [9.434, 3.626, 17.461], [9.644, 8.564, 15.206], [7.684, 6.278, 18.493], [0.717, 1.999, 22.207], [2.466, 5.946, 22.579], [4.221, 3.47, 20.814], [2.467, 0.7, 22.58], [0.715, 0.751, 20.623], [2.667, 7.369, 18.533], [7.745, 1.065, 18.547], [7.713, 7.246, 22.214], [0.602, 4.921, 17.049], [2.249, 3.679, 16.801], [2.466, 9.833, 21.108], [6.13, 8.906, 17.2], [4.184, 5.997, 18.485], [2.515, 5.928, 12.566], [9.523, 2.162, 18.897], [2.586, 2.152, 18.339], [2.132, 4.53, 14.914], [4.224, 0.751, 20.626], [2.466, 8.389, 22.636], [4.295, 1.06, 18.543], [10.53, 0.529, 13.838], [7.714, 0.752, 20.626], [0.719, 3.471, 20.812], [5.964, 8.393, 22.642], [2.47, 4.585, 21.101], [9.467, 5.948, 22.581], [5.969, 3.146, 22.628], [8.007, -0.261, 13.928], [4.172, 4.558, 17.043], [8.242, 4.143, 11.042], [6.718, 5.096, 12.819], [3.22, 1.574, 13.14], [8.667, 1.244, 13.246], [5.928, 10.187, 13.853], [7.823, 8.482, 14.779], [0.493, 2.434, 16.872], [0.69, 10.257, 16.902], [0.438, 9.255, 14.197], [0.819, 8.334, 10.893], [2.041, 9.051, 14.931], [3.981, 10.288, 16.743], [0.887, 1.317, 15.49], [0.986, 0.749, 10.819], [5.958, 8.743, 15.101]]}, "run_times": ["melt and quench of 2 cells with the learned potential PET-MAD, 64 runs (161 atoms): 2,930 to 5,419 s each on 4 vCPUs (AMD EPYC, Intel Xeon).", "r²SCAN relaxation, 127 runs (161 atoms): 95 to 744 s each on 16 vCPUs (AMD EPYC, Intel Xeon).", "HSE06 single point, 4 runs (161 atoms): 447 to 603 s each on 16 vCPUs (AMD EPYC, Intel Xeon)."]}